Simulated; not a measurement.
{"formula": "CrSb2", "space_group": "Pnnm", "property": "sound speeds, the Debye temperature, and rough estimates of the thermal conductivity", "method": {"name": "Christoffel's equation for sound, starting from the crystal as relaxed in LAK", "program": "VASP 6.6.1", "run_in": "LAK", "by_quantity": ["Debye temperature, longitudinal speed of sound, transverse speed of sound: LAK, from the elastic constants"], "in_general": "The elastic constants, from strained cells in the ground state's own method, give the speeds and the Debye temperature. Cahill's model gives the conductivity of a glass, and Slack's formula a rough one for the crystal, with no scattering calculated and the anharmonicity guessed from Poisson's ratio. In our test on 51 measured crystals, with r²SCAN's elastic constants, Slack's was typically off by a factor of 2.6, either way. The ground state's own program gives the stresses. Our own scripts fit the elastic constants to them, and apply the published formulas."}, "structure": {"cell": {"a": 6.238, "b": 7.143, "c": 3.383}, "sites": [["Cr", "2a", 0, 0, 0], ["Sb", "4g", 0.1739, 0.366, 0]], "relaxed_in": "LAK", "starting_structure": "a measured one from the Crystallography Open Database"}, "values": {"longitudinal_sound_speed_of_a_polycrystal_in_km/s": 4.04, "shear_sound_speed_of_a_polycrystal_in_km/s": 2.45, "Debye_mean_of_the_sound_speeds_in_km/s": 2.69, "highest_sound_speed_in_any_direction_in_km/s": 4.33, "lowest_sound_speed_in_any_direction_in_km/s": 2.0, "acoustic_impedance_of_a_polycrystal_in_MRayl": 26.3, "Debye_temperature_from_the_elastic_constants_in_K": 273, "least_lattice_thermal_conductivity_at_300_K_by_Cahill's_model_in_W/(m_K)": 0.55, "lattice_thermal_conductivity_at_300_K_by_Slack's_formula_in_W/(m_K)": null}, "notes_on_the_results": {"notes": ["Sound, from the elastic constants by VASP's LAK: in a polycrystal 4.04 km/s lengthwise and 2.45 in shear, from a bulk modulus of 54.2 GPa, a shear modulus of 39.1 GPa and a density of 6.51 g/cm³. Its acoustic impedance is 26.3 MRayl.", "The three waves' speeds in km/s are 4.06, 2.87 and 2.66 along a; 4.30, 2.87 and 2.00 along b; 3.77, 2.66 and 2.00 along c. Over all directions they range from 2.00 to 4.33.", "Debye temperature: 273 K, from a mean speed of 2.69 km/s, which is over the single crystal's directions and weights the slowest waves most.", "Cahill's model gives 0.55 W/(m K) at 300 K for the conductivity that its lattice would have as a glass, which is roughly the least that it could have.", "In LAK it is a metal, whose electrons carry and scatter heat, so Slack's estimate is left out."]}, "run_times": {"this_calculation": ["The learned potential PET-OMat, finite-difference Hessian to precondition DFT's relaxation, 9 runs (12 atoms): 10 to 22 s each on 4 vCPUs (AMD EPYC), summing to 2.2 min.", "VASP, LAK relaxation in a fixed cell for the elastic constants, 9 runs (12 atoms, 504 k-points, spin-polarised): from 71 min (3 steps) to 3.8 h (6 steps) on 32 vCPUs, summing to 23 h.", "Together these used 740 vCPU-hours."]}}